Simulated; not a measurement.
{"material": "amorphous Ga₂₀S₄₄Se₃₆", "nominal_atomic_percent": {"Ga": 20.0, "S": 44.0, "Se": 36.0}, "how_its_cells_were_made": "A learned potential (a NEP) cooled 6 melts of about 100 atoms (starting temperature 1200 K) at 0.7 K/ps, under 0.3 GPa, and another, PET-MAD, annealed them. VASP, in r²SCAN+rVV10 without spin, then relaxed each glass's atoms and volume at 0 K. The melts were cooled under a load, which was chosen to bring six trial glasses near their measured densities. So fast a quench leaves more disorder than a real glass has, and the composition may really crystallise or unmix.", "cell": "Number 2 of 6. One cell's values scatter about the glass's.", "atoms_in_the_cell": {"Ga": 20, "S": 44, "Se": 36}, "structure": {"method": "A learned potential's quench, last relaxed in r²SCAN+rVV10 by our DFT code.", "cubic_cell_side_angstrom": 13.887, "positions_angstrom": {"Ga": [[6.29, 6.67, 6.67], [5.07, 3.01, 5.54], [10.47, 10.31, 11.3], [10.67, 9.94, 7.05], [11.62, 7.79, 4.06], [8.19, 9.28, 4.4], [3.46, 0.15, 3.94], [2.07, 11.55, 8.99], [3.87, 0.22, 7.2], [7.41, 0.39, 7.32], [8.28, 3.43, 2.97], [9.69, 8.99, 1.34], [8.34, 3.77, 6.85], [0.47, 0.16, 6.43], [6.92, 6.73, 2.8], [13.32, 1.21, 3.64], [0.09, 10.4, 6.69], [9.39, 6.96, 12.17], [8.92, 11.98, 9.04], [2.27, 1.06, 9.71]], "S": [[10.44, 9.66, 4.71], [13.05, 0.76, 11.6], [2.85, 9.85, 3.54], [13.74, 10.45, 4.46], [8.75, 9.73, 9.71], [13.24, 9.56, 0.69], [9.3, 9.1, 12.94], [3.71, 13.11, 9.27], [2.21, 10.37, 10.95], [4.22, 12.7, 5.58], [8.1, 1.27, 2.2], [5.42, 8.57, 7.52], [4.64, 6.88, 2.97], [5.73, 2.3, 13.37], [2.0, 1.6, 7.45], [12.68, 10.12, 11.14], [10.4, 12.14, 7.4], [0.92, 13.74, 11.06], [3.61, 2.66, 10.62], [12.58, 9.11, 7.84], [2.69, 2.21, 0.67], [9.65, 12.31, 0.42], [12.82, 2.86, 8.93], [0.14, 12.36, 7.96], [7.58, 12.21, 0.36], [4.36, 6.36, 10.16], [2.85, 7.0, 11.3], [7.14, 3.74, 4.92], [10.22, 11.16, 1.99], [6.86, 12.71, 8.79], [3.28, 11.62, 12.17], [9.15, 8.57, 8.07], [3.58, 2.39, 4.06], [7.28, 6.17, 12.21], [10.36, 6.5, 10.09], [7.53, 8.95, 2.19], [2.33, 9.95, 7.27], [7.8, 7.06, 4.96], [7.48, 4.98, 1.57], [5.54, 1.77, 7.42], [7.63, 4.34, 11.34], [12.37, 0.49, 1.68], [4.13, 13.36, 1.83], [11.27, 6.41, 6.06]], "Se": [[5.72, 8.1, 9.65], [2.26, 7.77, 7.92], [9.25, 1.79, 7.73], [4.23, 5.13, 6.54], [11.8, 1.0, 9.85], [10.93, 5.43, 13.3], [10.64, 6.95, 2.08], [2.3, 13.85, 0.75], [1.42, 3.03, 13.11], [0.57, 3.29, 2.86], [7.28, 5.27, 8.29], [13.26, 6.14, 7.16], [1.09, 7.4, 9.83], [1.11, 13.4, 4.15], [7.08, 10.95, 5.69], [13.25, 4.17, 10.6], [0.7, 4.54, 6.14], [13.35, 3.83, 0.95], [7.84, 2.7, 12.81], [10.67, 4.21, 5.88], [5.25, 10.66, 12.51], [13.02, 11.15, 13.08], [1.37, 8.67, 0.45], [11.46, 2.28, 0.89], [0.03, 8.25, 4.17], [4.71, 8.81, 4.05], [8.22, 12.98, 5.22], [2.49, 5.63, 4.98], [12.33, 1.17, 5.79], [4.83, 1.16, 11.74], [10.88, 4.58, 11.06], [7.02, 12.26, 12.08], [2.81, 10.28, 1.36], [10.65, 3.61, 3.6], [6.76, 0.23, 3.57], [9.78, 12.64, 11.24]]}}, "density": {"method": "The volume that VASP's r²SCAN+rVV10 gave after the learned potential's quench.", "known_error": "It was about 4% under the measured density in 32 chalcogenide glasses and films.", "g_per_cm3": 3.5}, "thermal_conductivity": {"method": "Calculated by the harmonic theory of Allen and Feldman, in r²SCAN+rVV10 without spin, by our plane-wave PAW DFT code. That relaxed the cell's atoms again at its volume, to 0.003 eV/Å, and found its force constants by perturbation theory, at 420 eV and Γ. They were interpolated to 4×4×4 wavevectors. The long-ranged forces of the Born charges are left out in this cell, where the filled and empty levels at that k-point, which may be a defect's, lie within 0.5 eV, and the levels there are smeared by 0.05 eV. A mode's diffusivity sums its couplings to the others by the heat flux, and we gave that sum's delta function a Gaussian's standard deviation of 0.52 meV, which is four spacings of the lower half of the modes. The modes have Bose–Einstein statistics, and the structure is frozen at every temperature. Anharmonicity, the long free paths of sound waves, any electrons' heat and a film's interfaces are left out.", "known_error": "It usually reads low, and it failed its check on changes. For about 35 chalcogenide glasses and films at room temperature, it gave a median of about 0.75 of the measured value, and 0.6 to 1.15 for eight in ten. Most bulk selenides read about 0.7, as did Ge₂Sb₂Te₅, the best-measured film, while one laboratory's films and two Te-rich glasses mostly read high. It followed the changes among bulk Ge–Ga–Se glasses, but among like tellurides it did worse than assuming none. Other temperatures are unchecked, and many such glasses soften or crystallise below 600 K.", "at_300_k_w_per_m_k": 0.172, "along_x_y_and_z_at_300_k_w_per_m_k": [0.192, 0.161, 0.163], "by_temperature_w_per_m_k": {"100 K": 0.151, "150 K": 0.163, "200 K": 0.168, "250 K": 0.171, "300 K": 0.172, "400 K": 0.174, "500 K": 0.175, "600 K": 0.175}}, "run_times": ["r²SCAN+rVV10 relaxation, perturbation theory and Allen–Feldman sums in our DFT code (100 atoms): 2,524 s on 16 vCPUs (AMD EPYC)."]}